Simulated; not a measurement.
{"formula": "BaF2", "space_group": "P6_3/mmc", "property": "dielectric response", "method": {"name": "r²SCAN perturbation theory, at 0 K", "program": "dft", "known_error": "In our tests against measurements, in r²SCAN, electronic permittivities of main-group and closed-shell compounds were typically 4% too high (65 crystals)."}, "notes": ["The indices and the reflectance, at normal incidence, hold well below the gap and above the vibrations, and the polarisability is by Clausius and Mossotti's relation. A single permittivity is a mean over directions, and the single index and the reflectance follow from the mean electronic permittivity. The principal indices are listed lowest first, and the birefringence is their spread.", "Tensors have x along a and y in the plane of a and b, and a Born tensor is that of the atom at its site's listed position, with a row for each direction of the field. An element's sites are numbered in the structure's order.", "The listed frequencies are harmonic, at Γ and transverse, with each degenerate set given once, and a negative one is imaginary. Stability away from Γ wasn't calculated.", "The remaining notes are on the crystal's structure and ground state.", "A real form can lie above another if it is made at high pressure or temperature. DFT can also misrank two forms, as r²SCAN puts rutile above anatase, and hcp Co above bcc.", "The gap of a halide in r²SCAN is typically 25 to 35% too narrow, by our tests."], "values": {"static_permittivity": null, "electronic_permittivity": 2.59, "ionic_permittivity": null, "refractive_index": 1.61, "principal_refractive_indices": [1.576, 1.625, 1.625], "birefringence": 0.05, "reflectance_below_the_gap": 0.054, "electronic_polarisability_Å3_per_formula_unit": 4.17, "static_permittivity_tensor": null, "electronic_permittivity_tensor": [[2.64, 0, 0], [0, 2.64, 0], [0, 0, 2.48]], "born_charges_e": [{"site": "Ba", "mean": 2.7, "tensor": [[2.9, 0, 0], [0, 2.9, 0], [0, 0, 2.3]]}, {"site": "F1", "mean": -1.32, "tensor": [[-1.4, 0, 0], [0, -1.4, 0], [0, 0, -1.17]]}, {"site": "F2", "mean": -1.38, "tensor": [[-1.51, 0, 0], [0, -1.51, 0], [0, 0, -1.13]]}], "infrared_active_frequencies_cm-1": [-38, 127, 160, 321], "permittivity_that_each_adds": null, "other_optical_frequencies_cm-1": [78, 84, 132, 145, 268, 308], "highest_polar_longitudinal_frequency_cm-1": 404}, "measured": ["Measured on BaF2 (fluorite, Fm-3m): electronic permittivity 2.15 (298 K).", "Measured on BaF2 (Fm-3m): electronic permittivity 2.16.", "Measured on BaF2 (fluorite, Fm-3m): electronic permittivity 2.157 (80 K).", "Measured on BaF2 (fluorite, Fm-3m): highest zone-centre phonon 240.9 cm⁻¹ (single crystal, 300 K, Raman spectroscopy).", "Measured on BaF2 (Fm-3m): refractive index 1.5 (emission peak 310 nm).", "Measured on BaF2 (Fm-3m): refractive index 1.45.", "Measured on BaF2 (Fm-3m): refractive index 1.48.", "Measured on BaF2 (fluorite, Fm-3m): zone-centre LO phonon 331 cm⁻¹ (298 K).", "Measured on BaF2 (Fm-3m): zone-centre LO phonon 326 cm⁻¹ (infrared absorption).", "Measured on BaF2 (fluorite, Fm-3m): zone-centre LO phonon 334 cm⁻¹ (far-IR reflectance)."], "structure": {"cell": {"a": 4.403, "c": 6.009}, "sites": [["Ba", "2c", "1/3", "2/3", 0.25], ["F", "2a", 0, 0, 0], ["F", "2d", "1/3", "2/3", 0.75]], "relaxed_in": "r²SCAN", "starting_structure": "a calculated one from the Materials Project"}, "ground_state": {"method": "r²SCAN", "program": "dft", "energy_above_hull_meV_per_atom": 95, "magnetic_order": "none"}, "notes_on_the_results": {"notes": ["The static permittivity is too unsure to count as a result. A vibration at Γ is imaginary, at 38i cm⁻¹, so in r²SCAN the crystal would distort, unless zero-point motion or heat holds it. The ions' response holds only at a minimum. Moving the atoms along the vibration at 38i cm⁻¹ would lower the space group to P6_3mc. From the electrons and the real vibrations alone, the static permittivity would be 15.7 in the plane of a and b and 3.14 along c, with a mean of 11.5. That leaves out a polar vibration that came out imaginary or at zero, so a real crystal's value may be far higher for a field along that vibration's dipole.", "The lowest optical vibration's kinetic energy is 80% F and 20% Ba, and the highest one's 94% F.", "By site, the lowest vibration's kinetic energy is 65% F2, 20% Ba and 15% F1.", "The structure's symmetry forbids piezoelectricity.", "The remaining notes are on the crystal's structure and ground state.", "The crystal lies 95 meV per atom above another structure of this formula, a measured one (COD 9009004) in space group Fm-3m."]}, "run_times": {"this_property": ["r²SCAN DFPT Γ-point phonons, permittivity and Born charges with their ground state (6 atoms, 100 k-points, further k-points of its own for the field's response): 17 s on 4 vCPUs (AMD EPYC)."]}}